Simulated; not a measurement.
{"formula": "Zr2WCo3", "space_group": "R-3m", "property": "Bader charges", "method": {"name": "r²SCAN, with Bader's analysis of the density", "program": "our DFT code", "known_error": "In our tests on over 100 crystals, our DFT code's and VASP's mean charges of an element differed by 0.01 e in the median, and by about 0.3 e at most, in perchlorates, where our DFT code's match a calculation with all the electrons."}, "notes": ["A Bader charge is not an oxidation state: in a salt it's usually smaller, and in an alloy it also counts how the atoms share the space.", "Our own script averages the atoms' charges, and gives any maximum of the density on a bond between two like atoms of a non-metal or metalloid to those atoms.", "Electrons between the atoms, as in an electride, count as an atom's unless the density has a maximum there.", "The values leave out spin–orbit coupling.", "The remaining notes are on the crystal's structure and ground state.", "r²SCAN puts the magnetic metals Cr, Fe and Co too low in energy beside many of their compounds, so one that has been made can seem unstable, most of all where that element is among its competing phases.", "r²SCAN can give a metal moments that are too large, or that the real one lacks, and can choose the wrong order."], "structure": {"cell": {"a": 5.105, "c": 12.02}, "sites": [["Zr", "6c", 0, 0, 0.3714], ["W", "3a", 0, 0, 0], ["Co", "9d", 0.5, 0, 0.5]], "relaxed_in": "r²SCAN", "starting_structure": "a calculated one, made by putting other elements into a structure from the Materials Project or the Crystallography Open Database and relaxing it with the learned potential PET-OMat"}, "values": {"mean_charges_e": {"Zr": 1.42, "W": -0.57, "Co": -0.75}, "mean_basin_volumes_Å3": {"Zr": 14.0, "W": 18.8, "Co": 14.6}}, "ground_state": {"method": "r²SCAN", "program": "our DFT code", "energy_above_hull_meV_per_atom": 101, "magnetic_order": "antiferromagnetic"}, "run_times": {"this_property": ["Our DFT code, r²SCAN single point with Bader charges (12 atoms, 500 k-points, spin-polarised): 51 s on 16 vCPUs (AMD EPYC)."]}}